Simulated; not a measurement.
{"formula": "YbCuPb", "space_group": "P6_3/mmc", "property": "surface energy and work function", "of": {"face": "(1 0 -1 2)", "termination": "CuPb, with 2 Yb at 0.45 Å beneath it as cut"}, "method": {"name": "r²SCAN on a slab", "program": "dft"}, "notes": ["The cut breaks 12.0 Yb–Cu (3.23 Å), 12.0 Yb–Pb (3.23 Å), 4.0 Cu–Pb (2.67 Å) and 4.0 Yb–Yb (3.65 Å) bonds per nm², for the two new faces together.", "The slab is bare and stoichiometric. A learned potential (PET-OMat) chose its cut and starting positions, from which r²SCAN relaxed it, with its middle held.", "The values leave out spin–orbit coupling.", "The remaining notes are on the crystal's structure and ground state.", "A real form can lie above another if it is made at high pressure or temperature. DFT can also misrank two forms, as r²SCAN puts rutile above anatase, and hcp Co above bcc.", "r²SCAN binds trivalent Yb too weakly, by about 0.6 eV for each Yb atom beyond its usual error, and divalent YbCl₂ by 0.4, in our tests against measurement. It also puts Yb's filled 4f levels too high, which narrows the gap of a compound of divalent Yb or closes it."], "caution": "Some of these results are doubtful; see the notes after them.", "values": {"surface_energy_J_per_m2": null, "work_function_eV": null}, "structure": {"cell": {"a": 4.621, "c": 7.306}, "sites": [["Yb", "2a", 0, 0, 0], ["Cu", "2c", "1/3", "2/3", 0.25], ["Pb", "2d", "1/3", "2/3", 0.75]], "relaxed_in": "r²SCAN", "starting_structure": "a calculated one from the Materials Project", "slab": {"atoms": 30, "thickness_A": 13.5, "surface_cell": {"a": 4.62, "b": 10.84, "gamma": 90.0}}}, "ground_state": {"method": "r²SCAN", "program": "dft", "energy_above_hull_meV_per_atom": 51, "magnetic_order": "none"}, "notes_on_the_results": {"notes": ["More than 3.5 Å below the face, neighbouring atoms move 0.7 Å against each other as the slab relaxes, so it may no longer be a piece of this crystal. So its figures are unreliable, and none is given as a value.", "The remaining notes are on the crystal's structure and ground state.", "Another structure of this formula, one built by analogy with a form of LuCuPb, in space group P6_3mc, lies 10 meV per atom below the crystal.", "Spin–orbit coupling takes the ground state's density of states at the Fermi level from 0.80 to 1.82 per eV per atom. So large a change may come from a sharp peak, and is then unreliable."], "on_the_method": {"known_error": "None applies, since it gives no value."}}, "run_times": {"this_property": ["The learned potential PET-OMat, first guess at the structure, which DFT may not use (6 atoms): 9 s on 4 vCPUs (AMD EPYC).", "The learned potential PET-OMat, screening and relaxations of candidate slabs, 3 runs (at most 112 atoms): from 30 s (1 face) to 3.9 min (13 faces) on 16 vCPUs, summing to 5.7 min.", "r²SCAN relaxation in a fixed cell, 4 runs (cell with vacuum): from 27 s (24 atoms, 40 k-points, 4 steps) to 87 s (30 atoms, 32 k-points, 9 steps) on 16 vCPUs, summing to 3.6 min.", "r²SCAN single point, 5 runs: from 18 s (12 atoms, 756 k-points) to 46 s (24 atoms, 96 k-points, cell with vacuum) on 16 vCPUs, summing to 3.0 min.", "r²SCAN single point, 2 runs (6 atoms): 62 s (1,632 k-points) and 93 s (1,500 k-points) on 4 vCPUs (Intel Xeon).", "Together these used 3.5 vCPU-hours.", "These runs were for 4 cuts of its faces together."]}}